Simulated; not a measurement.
{"formula": "K2HfSeS2", "space_group": "Cmcm", "property": "Bader charges", "method": {"name": "r²SCAN+rVV10, with Bader's analysis of the density", "program": "our DFT code", "known_error": "In our tests on over 100 crystals, our DFT code's and VASP's mean charges of an element differed by 0.01 e in the median, and by about 0.3 e at most, in perchlorates, where our DFT code's match a calculation with all the electrons."}, "notes": ["A Bader charge is not an oxidation state: in a salt it's usually smaller, and in an alloy it also counts how the atoms share the space.", "Our own script averages the atoms' charges, and gives any maximum of the density on a bond between two like atoms of a non-metal or metalloid to those atoms.", "The values leave out spin–orbit coupling.", "The remaining notes are on the crystal's structure and ground state.", "The gap in r²SCAN+rVV10 is typically 20 to 30% too narrow, by our tests."], "structure": {"cell": {"a": 11.757, "b": 8.693, "c": 6.75}, "sites": [["K", "8g", 0.1633, 0.1729, 0.25], ["Hf", "4c", 0, 0.5825, 0.25], ["Se", "4c", 0, 0.8645, 0.25], ["S", "8e", 0.3552, 0, 0]], "relaxed_in": "r²SCAN+rVV10", "starting_structure": "a calculated one from the Open Quantum Materials Database"}, "values": {"mean_charges_e": {"K": 0.83, "Hf": 2.11, "Se": -1.21, "S": -1.28}, "mean_basin_volumes_Å3": {"K": 22.5, "Hf": 13.9, "Se": 47.2, "S": 33.2}}, "ground_state": {"method": "r²SCAN+rVV10", "program": "our DFT code", "energy_above_hull_meV_per_atom": 1, "magnetic_order": "none"}, "notes_on_the_results": {"notes": ["The remaining notes are on the crystal's structure and ground state.", "The crystal's relaxation began in space group C2/c with 12 atoms in the primitive cell, and ended within 0.03 Å of the higher symmetry of space group Cmcm."]}, "run_times": {"this_property": ["Our DFT code, r²SCAN+rVV10 single point with Bader charges (12 atoms, 147 k-points): 13 s on 16 vCPUs (Intel Xeon)."]}}